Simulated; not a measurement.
{"material": "LaScO₃/La₀.₅Y₀.₅In₀.₂₅Lu₀.₇₅O₃ on La₀.₅Y₀.₅In₀.₂₅Lu₀.₇₅O₃(001)", "family": "junctions of perovskite oxides", "design": {"substrate": "La0.5Y0.5In0.25Lu0.75O3", "face": "001", "first": "LaScO3", "second": "La0.5Y0.5In0.25Lu0.75O3"}, "junction": "LaScO₃/La₀.₅Y₀.₅In₀.₂₅Lu₀.₇₅O₃ on La₀.₅Y₀.₅In₀.₂₅Lu₀.₇₅O₃(001)", "structure": "perovskite", "substrate": "La₀.₅Y₀.₅In₀.₂₅Lu₀.₇₅O₃", "face": "(001)", "method": {"program": "dft", "version": "0.2.0 for most permittivities and relaxations of superlattices", "settings": "PAW at 520 eV. Each layer is relaxed in r²SCAN as a strained bulk crystal. Its band edges are those of a dielectric-dependent hybrid, which is PBE0 with its share of exact exchange set once to the inverse of the layer's electronic permittivity in r²SCAN. r²SCAN adds the shifts from a finer k-mesh and from spin–orbit coupling. The potentials at the atoms of an r²SCAN superlattice line up the two layers, whose middles are held while the interfaces relax, and the barriers are the mean of its two interfaces'."}, "check_against_measurements": {"summary": "The barrier for holes was compared with five measured junctions (Schafranek et al., 2011; Treske et al., 2015; Baniecki et al., 2017; Kim et al., 2019; Hoffmann et al., 2026), which are too few for a verdict. Two of the five are photoemission values that their authors think 0.3 and 0.4 eV too small, and two more junctions were left out since laboratories disagree. Its mean error was 0.58 eV in a value, more than the measured values' mean size of 0.34 eV, and 0.43 eV in a change between two junctions, which beats predicting no change (0.73 eV) only through one of the five. Two barriers calculated as 1.1 eV were measured as 0.16 and 0.30 eV, and one calculated as −0.54 eV as 0.15 eV. HSE06, which hadn't been chosen beforehand, did better on the same five, with 0.37 eV in a value and 0.16 eV in a change. The barrier for electrons did worse than predicting no change, with a mean error of 1.2 eV on six junctions, whose values were derived from valence offsets and gaps, or from tunnelling fits that their authors call underestimates (Kim et al., 2017 and 2019; Cho et al., 2021). Alloys and the gaps are unchecked.", "properties": {"barrier for holes": {"bar": "missed, with too few cases, an error in a change of 0.43 eV, against a bar of 0.35 and 0.73 for predicting no change, and an error in a value of 0.58 eV, against a bar of 0.17", "least_change_taken_as_resolved": "0.75 eV"}}, "failed": {"barrier for electrons": "an error in a change of 0.83 eV, against a bar of 0.13 and 0.27 for predicting no change"}}, "warnings": "An alloy is one small ordered cell, the interfaces are undoped, and the atoms don't vibrate. Whether a layer could be grown, or would relax its strain, separate or take another structure, is untested. Each bulk layer keeps a centre of inversion, so a ferroelectric is calculated unpolarised. The superlattice's free planes can polarise. In five junctions with a titanate, barring their moves in the plane changed the r²SCAN line-up by up to 0.05 eV. Relaxed in the DFT code's r²SCAN, eleven alloys' lattice constants lay from 0.1% below to 0.8% above the interpolated ones, so an alloy's strains can be out by that much. Two B cations in equal amounts are in rock-salt order, whose gap may be far from a random alloy's. The layers share an AO plane at one interface and a BO₂ plane at the other, and the barriers are the mean of the two. Those planes leave no charge even where the cations' valences differ, so any electron gas is left out.", "definitions": "The barrier for electrons is the second layer's conduction edge less the first's, and that for holes is the first's valence edge less the second's. Of the four methods, the last is the result, and the only one that the check against measurements speaks of. The substrate only sets the lattice in the plane. Strain is positive under tension, against a lattice that in an alloy is interpolated linearly between calculated ones.", "barriers_from_the_first_layer_into_the_second_eV": {"r²SCAN": {"electrons": 0.405, "holes": -0.471}, "HSE06": {"electrons": -0.019, "holes": -0.184}, "dielectric-dependent hybrid": {"electrons": 0.058, "holes": -0.089}, "that hybrid with spin–orbit coupling": {"electrons": 0.053, "holes": -0.258}}, "calculated_alignment": "between straddling and staggered, as one barrier is under 0.1 eV", "layers": [{"material": "LaScO₃", "is_an_ordered_model_of_an_alloy": false, "strains_along_the_cell_vectors_in_the_plane_percent": [1.43, 1.43], "principal_strains_in_the_plane_percent": [1.43, 1.43], "strain_along_the_growth_percent": -1.23, "mean_bonds_A": {"Sc–O": 2.118}, "mean_B_O_B_angles_degrees": {"in the plane": 149.7, "across the plane": 145.7}, "electronic_permittivity_r2scan": 4.63, "share_of_exact_exchange": 0.216, "orbitals_of_the_edges_r2scan": {"valence": {"O 2p": 0.976, "La 5p": 0.006, "La 5d": 0.01}, "conduction": {"O 2p": 0.02, "Sc 3d": 0.629, "La 5d": 0.095, "La 4f": 0.255}}, "gap_eV": {"r²SCAN": 4.37, "HSE06": 5.701, "dielectric-dependent hybrid": 6.098, "that hybrid with spin–orbit coupling": 6.086}, "structure_before_relaxing_A": {"symbols": ["O", "O", "O", "O", "O", "O", "O", "O", "O", "O", "O", "O", "Sc", "Sc", "Sc", "Sc", "La", "La", "La", "La"], "cell": [[5.815, 0.0, 0.0], [0.0, 5.815, 0.0], [0.0, 0.0, 8.038213]], "positions": [[1.308375, 1.599125, -0.200972], [4.215875, 1.308375, 0.200972], [1.599125, 4.506625, -0.200972], [4.506625, 4.215875, 0.200972], [0.290725, 0.0, 2.009553], [2.616775, 2.9075, 2.009553], [1.308375, 1.599125, 4.220079], [4.215875, 1.308375, 3.818134], [1.599125, 4.506625, 4.220079], [4.506625, 4.215875, 3.818134], [-0.290725, 0.0, 6.02866], [3.198225, 2.9075, 6.02866], [0.0, 0.0, 0.0], [2.9075, 2.9075, 0.0], [0.0, 0.0, 4.019106], [2.9075, 2.9075, 4.019106], [2.9075, 0.0, 2.009553], [0.0, 2.9075, 2.009553], [2.9075, 0.0, 6.02866], [0.0, 2.9075, 6.02866]]}, "structure_after_relaxing_A": {"symbols": ["O", "O", "O", "O", "O", "O", "O", "O", "O", "O", "O", "O", "Sc", "Sc", "Sc", "Sc", "La", "La", "La", "La"], "cell": [[5.815, 0.0, 0.0], [0.0, 5.815, 0.0], [0.0, 0.0, 8.007564]], "positions": [[1.198749, 1.718787, 7.589104], [4.106249, 1.188713, 0.41846], [1.708751, 4.626287, 7.589104], [4.616251, 4.096213, 0.41846], [0.58548, 0.195911, 2.001891], [2.32202, 3.103411, 2.001891], [1.198749, 1.718787, 4.422242], [4.106249, 1.188713, 3.585322], [1.708751, 4.626287, 4.422242], [4.616251, 4.096213, 3.585322], [5.22952, -0.195911, 6.005673], [3.49298, 2.711589, 6.005673], [0.0, 0.0, -0.0], [2.9075, 2.9075, -0.0], [0.0, 0.0, 4.003782], [2.9075, 2.9075, 4.003782], [2.956284, -0.242696, 2.001891], [-0.048784, 2.664804, 2.001891], [2.858716, 0.242696, 6.005673], [0.048784, 3.150196, 6.005673]]}}, {"material": "La₀.₅Y₀.₅In₀.₂₅Lu₀.₇₅O₃", "is_an_ordered_model_of_an_alloy": true, "strains_along_the_cell_vectors_in_the_plane_percent": [0.0, 0.0], "principal_strains_in_the_plane_percent": [0.0, 0.0], "strain_along_the_growth_percent": 0.48, "mean_bonds_A": {"In–O": 2.179, "Lu–O": 2.208}, "warning": "The spin–orbit shift of a valence edge with Lu 4f in it is r²SCAN's, and is too large. In LaLuO₃ the DFT code gives 0.21 eV in r²SCAN, and 0.04 eV in the hybrid itself.", "mean_B_O_B_angles_degrees": {"in the plane": 140.1, "across the plane": 136.3}, "electronic_permittivity_r2scan": 4.27, "share_of_exact_exchange": 0.234, "orbitals_of_the_edges_r2scan": {"valence": {"O 2p": 0.709, "Lu 5p": 0.006, "Lu 4f": 0.26, "La 5d": 0.008, "Y 4d": 0.01}, "conduction": {"O 2s": 0.214, "O 2p": 0.071, "In 5s": 0.173, "Lu 5s": 0.008, "Lu 6s": 0.092, "Lu 5d": 0.07, "La 5s": 0.01, "La 6s": 0.149, "La 5d": 0.025, "La 4f": 0.05, "Y 4s": 0.005, "Y 5s": 0.115, "Y 4d": 0.016}}, "gap_eV": {"r²SCAN": 4.305, "HSE06": 5.498, "dielectric-dependent hybrid": 6.067, "that hybrid with spin–orbit coupling": 5.881}, "structure_before_relaxing_A": {"symbols": ["O", "O", "O", "O", "O", "O", "O", "O", "O", "O", "O", "O", "In", "Lu", "Lu", "Lu", "La", "Y", "La", "Y"], "cell": [[5.815, 0.0, 0.0], [0.0, 5.815, 0.0], [0.0, 0.0, 8.224]], "positions": [[1.308375, 1.599125, -0.205591], [4.215875, 1.308375, 0.205591], [1.599125, 4.506625, -0.205591], [4.506625, 4.215875, 0.205591], [0.290762, 0.0, 2.056], [2.616738, 2.9075, 2.056], [1.308375, 1.599125, 4.317591], [4.215875, 1.308375, 3.906409], [1.599125, 4.506625, 4.317591], [4.506625, 4.215875, 3.906409], [-0.290762, 0.0, 6.168], [3.198262, 2.9075, 6.168], [0.0, 0.0, 0.0], [2.9075, 2.9075, 0.0], [0.0, 0.0, 4.112], [2.9075, 2.9075, 4.112], [2.9075, 0.0, 2.056], [0.0, 2.9075, 2.056], [2.9075, 0.0, 6.168], [0.0, 2.9075, 6.168]]}, "structure_after_relaxing_A": {"symbols": ["O", "O", "O", "O", "O", "O", "O", "O", "O", "O", "O", "O", "In", "Lu", "Lu", "Lu", "La", "Y", "La", "Y"], "cell": [[5.815, 0.0, 0.0], [0.0, 5.815, 0.0], [0.059086, -0.096366, 8.26339]], "positions": [[1.125525, 1.726988, 7.751061], [4.07646, 1.147646, 0.55163], [1.797625, 4.570988, 7.71176], [4.74856, 3.991646, 0.512329], [0.683886, 0.403222, 2.060491], [2.102557, 3.156742, 2.062243], [1.128512, 1.77309, 4.809513], [4.00867, 1.029935, 3.666567], [1.865415, 4.688699, 4.596823], [4.745574, 3.945544, 3.453877], [5.1902, -0.499588, 6.202899], [3.771529, 2.561893, 6.201147], [-0.0, 0.0, 0.0], [2.9075, 2.9075, -0.0], [0.029543, -0.048183, 4.131695], [2.937043, 2.859317, 4.131695], [2.983223, -0.304787, 2.078232], [-0.056771, 2.599653, 1.966119], [2.890862, 0.208421, 6.185158], [0.115856, 3.118981, 6.297271]]}}], "superlattice": {"thicknesses_A": {"La₀.₅Y₀.₅In₀.₂₅Lu₀.₇₅O₃": 22.7, "LaScO₃": 26.0}, "atoms_held": [1, 3, 6, 8, 11, 14, 17, 20, 23, 26, 29, 31, 34, 36, 39, 42, 45, 48, 51, 53, 56, 59, 63, 66, 70, 73, 76, 79, 82, 85, 89, 92, 95, 98, 102, 105, 108, 111, 115, 118], "structure_before_relaxing_A": {"symbols": ["O", "O", "O", "O", "O", "O", "O", "O", "O", "O", "O", "O", "O", "O", "O", "O", "O", "O", "O", "O", "O", "O", "O", "O", "O", "O", "O", "O", "O", "O", "O", "O", "O", "In", "In", "In", "Lu", "Lu", "Lu", "Lu", "Lu", "Lu", "Lu", "Lu", "La", "La", "La", "Y", "Y", "Y", "La", "La", "Y", "Y", "Y", "O", "O", "O", "O", "O", "O", "O", "O", "O", "O", "O", "O", "O", "O", "O", "O", "O", "O", "O", "O", "O", "O", "O", "O", "O", "O", "O", "O", "O", "O", "O", "O", "O", "O", "O", "O", "O", "O", "O", "Sc", "Sc", "Sc", "Sc", "Sc", "Sc", "Sc", "Sc", "Sc", "Sc", "Sc", "Sc", "Sc", "La", "La", "La", "La", "La", "La", "La", "La", "La", "La", "La", "La", "La"], "cell": [[5.815, 0.0, 0.0], [0.0, 5.815, 0.0], [0.162486, -0.265006, 48.748906]], "positions": [[1.228926, 1.558347, 48.236576], [1.125525, 1.726988, 7.751061], [1.184611, 1.630622, 16.014451], [4.135546, 1.05128, 8.81502], [4.194632, 0.954914, 17.07841], [1.901026, 4.402347, 48.197276], [1.797625, 4.570988, 7.71176], [1.856711, 4.474622, 15.97515], [4.807646, 3.89528, 8.775719], [4.866732, 3.798914, 17.039109], [0.683886, 0.403222, 2.060491], [0.742972, 0.306856, 10.323881], [0.802058, 0.21049, 18.587271], [2.102557, 3.156742, 2.062243], [2.161643, 3.060376, 10.325633], [2.220729, 2.96401, 18.589023], [1.128512, 1.77309, 4.809513], [1.187598, 1.676724, 13.072903], [1.246684, 1.580358, 21.336293], [4.00867, 1.029935, 3.666567], [4.067756, 0.933569, 11.929957], [4.126842, 0.837203, 20.193347], [1.865415, 4.688699, 4.596823], [1.924501, 4.592333, 12.860213], [1.983587, 4.495967, 21.123603], [4.745574, 3.945544, 3.453877], [4.80466, 3.849178, 11.717267], [4.863746, 3.752812, 19.980657], [5.1902, 5.315412, 6.202899], [5.249286, 5.219046, 14.466289], [3.771529, 2.561893, 6.201147], [3.830615, 2.465527, 14.464537], [3.889701, 2.369161, 22.727927], [0.0, -0.0, -0.0], [0.059086, 5.718634, 8.26339], [0.118172, 5.622268, 16.52678], [2.966586, 2.811134, 8.26339], [3.025672, 2.714768, 16.52678], [0.029543, 5.766817, 4.131695], [0.088629, 5.670451, 12.395085], [0.147715, 5.574085, 20.658475], [2.937043, 2.859317, 4.131695], [2.996129, 2.762951, 12.395085], [3.055215, 2.666585, 20.658475], [2.983223, 5.510213, 2.078232], [3.042309, 5.413847, 10.341622], [3.101395, 5.317481, 18.605012], [5.758229, 2.599653, 1.966119], [5.817315, 2.503287, 10.229509], [5.876401, 2.406921, 18.492899], [2.890862, 0.208421, 6.185158], [2.949948, 0.112055, 14.448548], [0.115856, 3.118981, 6.297271], [0.174942, 3.022615, 14.560661], [0.234028, 2.926249, 22.824051], [1.361236, 1.453781, 24.307754], [1.361236, 1.453781, 32.315318], [1.361236, 1.453781, 40.322882], [4.268736, 0.923707, 25.144674], [4.268736, 0.923707, 33.152238], [4.268736, 0.923707, 41.159802], [4.106249, 1.188713, 0.41846], [1.871238, 4.36128, 24.307754], [1.871238, 4.36128, 32.315318], [1.871238, 4.36128, 40.322882], [4.778738, 3.831206, 25.144674], [4.778738, 3.831206, 33.152238], [4.778738, 3.831206, 41.159802], [4.616251, 4.096213, 0.41846], [0.747967, -0.069095, 26.728104], [0.747967, -0.069095, 34.735668], [0.747967, -0.069095, 42.743233], [2.484506, 2.838404, 26.728104], [2.484506, 2.838404, 34.735668], [2.484506, 2.838404, 42.743233], [1.361236, 1.453781, 29.148456], [1.361236, 1.453781, 37.15602], [1.361236, 1.453781, 45.163584], [4.268736, 0.923707, 28.311535], [4.268736, 0.923707, 36.3191], [4.268736, 0.923707, 44.326664], [1.871238, 4.36128, 29.148456], [1.871238, 4.36128, 37.15602], [1.871238, 4.36128, 45.163584], [4.778738, 3.831206, 28.311535], [4.778738, 3.831206, 36.3191], [4.778738, 3.831206, 44.326664], [5.392006, 5.354083, 22.724322], [5.392006, 5.354083, 30.731886], [5.392006, 5.354083, 38.739451], [5.392006, 5.354083, 46.747014], [3.655467, 2.446583, 30.731886], [3.655467, 2.446583, 38.739451], [3.655467, 2.446583, 46.747014], [0.162487, 5.549994, 24.726214], [0.162487, 5.549994, 32.733778], [0.162487, 5.549994, 40.741342], [3.069987, 2.642494, 24.726214], [3.069986, 2.642494, 32.733778], [3.069986, 2.642494, 40.741342], [2.9075, 2.9075, 0.0], [0.162487, 5.549994, 28.729996], [0.162487, 5.549994, 36.73756], [0.162487, 5.549994, 44.745124], [3.069987, 2.642494, 28.729996], [3.069986, 2.642494, 36.73756], [3.069986, 2.642494, 44.745124], [3.118771, 5.307298, 26.728104], [3.118771, 5.307298, 34.735668], [3.118771, 5.307298, 42.743233], [0.113703, 2.399798, 26.728104], [5.928703, 2.399798, 34.735668], [5.928703, 2.399798, 42.743233], [3.021202, -0.02231, 22.724322], [3.021202, -0.02231, 30.731886], [3.021202, -0.02231, 38.739451], [3.021202, -0.02231, 46.747014], [0.211271, 2.88519, 30.731886], [0.211271, 2.88519, 38.739451], [0.211271, 2.88519, 46.747014]]}, "structure_after_relaxing_A": {"symbols": ["O", "O", "O", "O", "O", "O", "O", "O", "O", "O", "O", "O", "O", "O", "O", "O", "O", "O", "O", "O", "O", "O", "O", "O", "O", "O", "O", "O", "O", "O", "O", "O", "O", "In", "In", "In", "Lu", "Lu", "Lu", "Lu", "Lu", "Lu", "Lu", "Lu", "La", "La", "La", "Y", "Y", "Y", "La", "La", "Y", "Y", "Y", "O", "O", "O", "O", "O", "O", "O", "O", "O", "O", "O", "O", "O", "O", "O", "O", "O", "O", "O", "O", "O", "O", "O", "O", "O", "O", "O", "O", "O", "O", "O", "O", "O", "O", "O", "O", "O", "O", "O", "Sc", "Sc", "Sc", "Sc", "Sc", "Sc", "Sc", "Sc", "Sc", "Sc", "Sc", "Sc", "Sc", "La", "La", "La", "La", "La", "La", "La", "La", "La", "La", "La", "La", "La"], "cell": [[5.815, 0.0, 0.0], [0.0, 5.815, 0.0], [0.162486, -0.265006, 48.748906]], "positions": [[1.385506, 1.503902, 48.313788], [1.125525, 1.726988, 7.751061], [1.184203, 1.636008, 16.019306], [4.135546, 1.05128, 8.81502], [4.1949, 0.962637, 17.093548], [1.987887, 4.392813, 48.340321], [1.797625, 4.570988, 7.71176], [1.856601, 4.479589, 15.97752], [4.807646, 3.89528, 8.775719], [4.867737, 3.805215, 17.036981], [0.668554, 0.403492, 2.088999], [0.742972, 0.306856, 10.323881], [0.794615, 0.219745, 18.594655], [2.13117, 3.13995, 2.028722], [2.161643, 3.060376, 10.325633], [2.220703, 2.978528, 18.593133], [1.120892, 1.765838, 4.804705], [1.187598, 1.676724, 13.072903], [1.229939, 1.583125, 21.336298], [3.972396, 0.99956, 3.679576], [4.067756, 0.933569, 11.929957], [4.086385, 0.813853, 20.247305], [1.829909, 4.65691, 4.611534], [1.924501, 4.592333, 12.860213], [1.941229, 4.471523, 21.17928], [4.738441, 3.940293, 3.42608], [4.80466, 3.849178, 11.717267], [4.853518, 3.750074, 19.979715], [5.177839, 5.312928, 6.207854], [5.249286, 5.219046, 14.466289], [3.771978, 2.562556, 6.193151], [3.830615, 2.465527, 14.464537], [3.852291, 2.426627, 22.745013], [0.037744, -0.003724, 0.063011], [0.059086, 5.718634, 8.26339], [0.11734, 5.628386, 16.530099], [2.966586, 2.811134, 8.26339], [3.027715, 2.720953, 16.529272], [0.012589, 5.765804, 4.144075], [0.088629, 5.670451, 12.395085], [0.139584, 5.581434, 20.668247], [2.934162, 2.853833, 4.120605], [2.996129, 2.762951, 12.395085], [3.044945, 2.672605, 20.674754], [2.980795, 5.512326, 2.034854], [3.042309, 5.413847, 10.341622], [3.097825, 5.324524, 18.616446], [5.758053, 2.611882, 1.950035], [5.817315, 2.503287, 10.229509], [5.882651, 2.421632, 18.492357], [2.881092, 0.20667, 6.174209], [2.949948, 0.112055, 14.448548], [0.12289, 3.121585, 6.294737], [0.174942, 3.022615, 14.560661], [0.248354, 2.940601, 22.823204], [1.28636, 1.499508, 24.280054], [1.361236, 1.453781, 32.315318], [1.361254, 1.456269, 40.326915], [4.214679, 0.878651, 25.137102], [4.268736, 0.923707, 33.152238], [4.268859, 0.925808, 41.16178], [4.123134, 1.240596, 0.552622], [1.816478, 4.313402, 24.262706], [1.871238, 4.36128, 32.315318], [1.872402, 4.364208, 40.328221], [4.766263, 3.814921, 25.181557], [4.778738, 3.831206, 33.152238], [4.779249, 3.833539, 41.163909], [4.705447, 3.996797, 0.478986], [0.739708, -0.078386, 26.708143], [0.747967, -0.069095, 34.735668], [0.744854, -0.064694, 42.748031], [2.49386, 2.825097, 26.71659], [2.484506, 2.838404, 34.735668], [2.487752, 2.841411, 42.750305], [1.365, 1.445764, 29.139731], [1.361236, 1.453781, 37.15602], [1.358517, 1.462703, 45.166297], [4.267854, 0.907572, 28.318542], [4.268736, 0.923707, 36.3191], [4.267066, 0.929986, 44.334141], [1.880191, 4.357156, 29.135559], [1.871238, 4.36128, 37.15602], [1.872969, 4.371187, 45.159842], [4.789626, 3.815346, 28.320988], [4.778738, 3.831206, 36.3191], [4.775498, 3.839787, 44.335282], [5.322718, 5.159404, 22.735968], [5.398137, 5.349883, 30.729195], [5.392006, 5.354083, 38.739451], [5.384408, 5.349763, 46.752615], [3.654996, 2.44126, 30.730946], [3.655467, 2.446583, 38.739451], [3.664347, 2.438097, 46.773009], [0.12657, 5.540809, 24.703104], [0.162487, 5.549994, 32.733778], [0.162041, 5.552835, 40.742905], [3.087303, 2.64556, 24.703136], [3.069986, 2.642494, 32.733778], [3.070763, 2.644058, 40.744503], [2.9043, 2.897654, 0.053479], [0.164763, 5.542001, 28.722845], [0.162487, 5.549994, 36.73756], [0.162578, 5.556726, 44.747746], [3.077988, 2.62992, 28.724737], [3.069986, 2.642494, 36.73756], [3.070278, 2.652516, 44.757362], [3.116055, 5.28851, 26.747166], [3.118771, 5.307298, 34.735668], [3.118341, 5.310557, 42.744587], [0.130492, 2.391209, 26.715208], [5.928703, 2.399798, 34.735668], [5.930199, 2.405581, 42.750722], [3.004742, 0.016044, 22.754097], [3.024273, -0.027154, 30.730054], [3.021202, -0.02231, 38.739451], [3.017124, -0.001386, 46.726588], [0.212035, 2.880985, 30.72429], [0.211271, 2.88519, 38.739451], [0.204528, 2.89568, 46.766597]]}}, "run_times": ["r²SCAN relaxation of a strained layer in the DFT code, 4 runs (20 atoms): 55 to 164 s each on 16 vCPUs (Intel Xeon).", "r²SCAN bands and permittivity of a strained layer in the DFT code, 2 runs (20 atoms): 147 to 192 s each on 16 vCPUs (Intel Xeon).", "r²SCAN, HSE06, dielectric-dependent hybrid and spin–orbit levels of a strained layer in the DFT code, 2 runs (20 atoms): 520 to 690 s each on 16 vCPUs (Intel Xeon).", "r²SCAN relaxation of the superlattice (120 atoms): 404 s on 16 vCPUs (Intel Xeon)."]}